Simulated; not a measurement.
{"film": "amorphous In–Zn oxide (In:Zn = 1:2)", "defect": "one added H", "method": "Plane-wave PAW DFT in VASP 6.6.1, with the potentials In_d, Ga_d_GW, Zn, O and H, at 450 eV, in a periodic amorphous cell of about 72 metal atoms, made self-consistent at the one k-point (¼, ¼, ¼). Each run begins with a rough one in PBEsol, which in a charged cell gives a BRMIX warning, as it starts from neutral atoms. Every run is a single point at a structure that r²SCAN relaxed in our DFT code, in a cell that a learned potential had quenched. A defect's structure is a minimum from a search about one site. It needn't be the lowest there, nor its charge the stable one. The cell has one defect for about 100 O, and a uniform background cancels any charge. Its O are matched to the perfect film's by the least movement, which also names any vacant site, and a distance from the defect is from the nearest of that site and its H. r²SCAN and LAK are meta-GGAs, and HSE06 is a screened hybrid. A quadrupole coupling, as NMR sees it, is C_Q = eQV_zz/h, where V_zz is the largest principal value in size of the electric field gradient at the nucleus, with the atoms at rest and no spin. η is that tensor's asymmetry, from 0 to 1, and near 1 the sign of C_Q means little. Q is 2.85783 for ²H, −25.58 for ¹⁷O, 772 for ¹¹⁵In, 107 for ⁷¹Ga and 122 for ⁶⁷Zn, in mb (Pyykkö, Mol. Phys. 116, 1328, 2018), the last good to 8%. The cores are frozen, so their polarisation is left out. The atoms described are any H, any hydroxyl's O, the nearest metal to any H on metal and, where electrons are trapped, the nearby metal or pair of metals whose spheres gain most s electrons in r²SCAN. Beside an H, those must also match the metals that hold the electrons in our DFT code. If that leaves no O or no metal, the most changed one is added, which is that within 4 Å whose 1s level the defect moves most, up or down. In, Ga and Zn count as bonded to O within 2.65, 2.35 and 2.5 Å, and to H within 2.45, 2.2 and 2.25, and H to O within 1.3.", "film's_making": "The film is modelled by 7 cubic, periodic and stoichiometric cells of 156 atoms, with no surface and no hydrogen of their own. A learned potential cooled each from a melt, at 10 K/ps from 1,900 to 700 K, at no pressure. 1 more of this film's cells was dropped for beginning to crystallise. r²SCAN relaxed the cells to zero pressure, though a cube keeps a shear stress of about 1 GPa, and aged them: it put a vacancy (neutral, and +2) or a proton at each O, or a hydride beside each metal atom, relaxed, undid that and relaxed again, and kept any form that was over 0.04 eV lower with no O–O or metal–metal bond. A wider search can still find lower ones. A sputtered or ALD film isn't made so, and its structure may differ.", "known_errors": "Against PySCF's r²SCAN with all electrons in 11 small molecules, the gradients at In, Ga and Zn were on average 10 to 12% too small with the usual potentials, and 2 to 4% with semicore ones, which free the next s and p shells. With either they were about 4% too small at O, and 3% too large at H. In four cells of amorphous InGaZnO₄, semicore potentials raised In's by 10%, Ga's by 9% and Zn's by 4%. No value here is corrected for that. In five defects' cells with the usual potentials, a cutoff of 600 eV or four k-points moved an element's in r²SCAN by under 1% on average. No larger cell was tried, and no second code has repeated a film.", "lab_check": "Against seven measured couplings of Zn, Ga and O in crystalline oxides and hydroxides, r²SCAN's median miss was 20%, which misses our bar of 15%, LAK's 20% and HSE06's 18%. r²SCAN's were 20 to 26% too small at three Ga, 43% at the one Zn, and up to 17% too large at three O. With semicore potentials, which we tried afterwards, its median miss was 18%. We found none at In or H, or in a film.", "series": "Quadrupole couplings: added H atoms in amorphous In–Zn oxide (In:Zn = 1:2)", "cell": {"name": "cell 6, site 130", "atoms_with_no_defect": "In24 Zn48 O84", "side_Å": 12.61, "film's_density_g/cm³": 6.17}, "charge": "−1", "hydrogen_is": "a hydroxyl", "atoms_within_4_Å_of_the_defect_or_described_below,_by_their_numbers_in_this_cell,_xyz_in_Å": "H 156: 0.00 0.00 0.00; O 112: 0.82 0.21 -0.52; O 130: -1.36 -0.39 0.88; Zn 63: -0.99 1.51 1.27; Zn 33: -1.12 -2.18 0.17; Zn 38: 1.87 -1.54 -0.98; O 91: 1.08 1.34 2.03; In 0: 2.44 1.24 0.45; In 8: 0.94 1.13 -2.47; Zn 68: -1.83 2.17 -0.84; O 147: 0.52 -2.94 -0.50; O 152: 0.95 -1.03 -2.84; O 148: 3.22 -0.74 0.39; O 120: -1.77 -2.22 -1.86; Zn 49: -2.04 -1.04 2.53; Zn 36: -2.95 -0.63 -1.70; O 90: -0.93 1.94 -2.78; Zn 29: 0.02 -2.71 -2.50; O 132: 2.87 1.57 -1.71; Zn 41: 1.10 0.05 3.58; O 149: -3.40 1.13 -1.28; O 80: 1.38 -1.93 2.99; O 94: -1.73 -3.03 1.91; Zn 35: 2.98 -1.92 1.86", "about_this_form": ["A wider search in r²SCAN has since found a lower form at this site and charge.", "In r²SCAN this form's highest filled level lies over the conduction edge or within 0.3 eV of it, so in a larger cell the band may take its electrons.", "Its H is bonded as at charge +1, and metals nearby trap the two further electrons. Except in Ga-rich films with no In, such forms nearly always lie over their site's form at +1 in HSE06, even with the Fermi level at the conduction edge."], "nuclei": [{"nucleus": "²H of atom 156", "is": "a hydroxyl's H", "neighbours_(and_how_many_O_each_metal_has)": "nearest O at 0.995 and 1.67 Å; its O has Zn at 2.09 Å (5 O), In at 2.15 Å (5 O), In at 2.16 Å (5 O)", "C_Q_MHz": {"r²SCAN": 0.201, "LAK": 0.199, "HSE06": 0.201}, "η": {"r²SCAN": 0.07, "LAK": 0.08, "HSE06": 0.07}}, {"nucleus": "¹⁷O of atom 112", "is": "a hydroxyl's O", "neighbours_(and_how_many_O_each_metal_has)": "Zn at 2.09 Å (5 O), In at 2.15 Å (5 O), In at 2.16 Å (5 O); H at 0.995 Å", "from_the_defect_Å": 0.99, "in_the_perfect_film": "Zn at 1.97 Å (4 O), Zn at 2.00 Å (4 O), In at 2.19 Å (6 O), In at 2.25 Å (5 O)", "moved_from_there_Å": 1.45, "in_the_perfect_film_in_r²SCAN": {"C_Q_MHz": 5.52, "η": 0.71}, "C_Q_MHz": {"r²SCAN": -5.07, "LAK": -5.3, "HSE06": -5.12}, "η": {"r²SCAN": 0.16, "LAK": 0.16, "HSE06": 0.12}}, {"nucleus": "⁶⁷Zn of atom 68", "is": "a metal with a share of the trapped electrons", "neighbours": "O at 1.93, 1.99 and 2.15 Å; nearest metal Zn at 2.36 Å", "from_the_defect_Å": 2.96, "in_the_perfect_film": "O at 1.87, 1.97, 2.00 and 2.09 Å; nearest metal Zn at 2.75 Å", "moved_from_there_Å": 0.34, "s_electrons_gained_in_r²SCAN": 0.1, "in_the_perfect_film_in_r²SCAN": {"C_Q_MHz": 26.6, "η": 0.68}, "C_Q_MHz": {"r²SCAN": 22.9, "LAK": 23.6, "HSE06": 24.5}, "η": {"r²SCAN": 0.39, "LAK": 0.44, "HSE06": 0.5}}, {"nucleus": "⁶⁷Zn of atom 63", "is": "a metal with a share of the trapped electrons", "neighbours": "O at 1.97, 1.97 and 2.22 Å; nearest metal Zn at 2.36 Å", "from_the_defect_Å": 2.2, "in_the_perfect_film": "O at 1.86, 2.00, 2.02 and 2.03 Å; nearest metal Zn at 2.75 Å", "moved_from_there_Å": 0.61, "s_electrons_gained_in_r²SCAN": 0.09, "in_the_perfect_film_in_r²SCAN": {"C_Q_MHz": 29.3, "η": 0.69}, "C_Q_MHz": {"r²SCAN": 19.9, "LAK": 20.7, "HSE06": 21.9}, "η": {"r²SCAN": 0.64, "LAK": 0.59, "HSE06": 0.5}}], "other_atoms_within_4_Å": {"columns": "the atom (and its neighbours), its distance from the defect in Å, C_Q in MHz in the perfect film in r²SCAN, the same here in r²SCAN, LAK and HSE06, and η here in r²SCAN", "rows": ["O 130 (Zn3) 1.67 -2.96 4.47 4.12 4.59 0.38", "Zn 33 (4 O) 2.45 -30.0 -23.3 -23.8 -24.4 0.80", "Zn 38 (5 O, was 4 O) 2.62 -10.9 15.9 16.3 16.0 0.76", "O 91 (In2Zn2) 2.66 -2.56 -2.76 -2.58 -3.01 0.92", "In 0 (5 O) 2.78 223 243 239 258 0.67", "In 8 (5 O, was 6 O) 2.88 -236 -232 -230 -246 0.40", "O 147 (Zn4) 3.03 2.04 1.78 1.64 1.85 0.45", "O 152 (InZn3) 3.17 4.32 3.68 3.45 3.86 0.65", "O 148 (InZn3) 3.32 2.27 -1.97 1.89 -2.03 0.94", "O 120 (InZn3) 3.40 2.19 1.80 -1.62 1.95 0.87", "Zn 49 (4 O) 3.41 26.0 27.9 28.3 28.4 0.41", "Zn 36 (4 O) 3.46 -26.4 -27.2 -27.4 -29.1 0.21", "O 90 (InZn3) 3.51 -1.62 -1.94 -1.86 -2.01 0.65", "Zn 29 (4 O) 3.69 -16.0 19.0 19.5 19.4 0.46", "O 132 (In3Zn) 3.69 3.83 3.58 3.39 3.80 0.50", "Zn 41 (5 O) 3.75 12.6 -12.6 -12.9 -12.9 0.96", "O 149 (Zn3) 3.80 4.95 3.81 3.62 3.92 0.68", "O 80 (Zn4) 3.82 1.98 1.76 1.62 1.81 0.87", "O 94 (InZn4) 3.98 1.44 1.28 1.29 1.31 0.67", "Zn 35 (4 O) 4.00 19.6 19.5 19.9 19.9 0.91"]}, "run_times": ["r²SCAN ground state, with core levels and field gradients, in VASP, 2 runs (156 to 157 atoms): 342 to 397 s each on 16 vCPUs (AMD EPYC).", "LAK ground state, with core levels and field gradients, in VASP (157 atoms): 535 s on 16 vCPUs (Intel Xeon).", "HSE06 ground state, with core levels and field gradients, in VASP (157 atoms): 2,478 s on 16 vCPUs (Intel Xeon)."]}